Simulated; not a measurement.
{"material": "AlN with Mg on 16.7% of the cation sites and Hf on 16.7% of the cation sites, as a (0001) film at -2% biaxial strain", "wanted": "its permittivity, stiffness and piezoelectric constants", "series": ["AlN with 8 Mg on cation sites and 8 X on cation sites, in a cell of 48 formula units, as a film at -2% strain: the element X changes", "AlN with n Mg on cation sites and n Hf on cation sites, in a cell of 48 formula units, as a film at -2% strain: the number n changes", "AlN with 8 Mg on cation sites and 8 Hf on cation sites, in a cell of 48 formula units, as a film: the strain changes", "AlN with 8 X on cation sites and 8 Hf on cation sites, in a cell of 48 formula units, as a film at -2% strain: the element X changes"], "method": "Plane-wave PAW DFT in our DFT code, at 0 K, in a neutral periodic cell of 48 formula units, Al32Mg8Hf8N48, with a smooth cutoff centred at 570 eV (510 in HSE06). Structures were searched with the learned potential PET-MAD, and relaxed on the forces of r²SCAN+rVV10. The cations are in one fixed quasi-random arrangement. The film is a bulk cell with no surfaces, whose plane is held at this strain from the same composition's stress-free wurtzite phase (positive is tensile). Its height is free. Values in r²SCAN, PBEsol and LDA are each relaxed again in that functional, on its own lattice. Gaps are between the last filled and the first empty level on four k-points that include Γ, after a search for lower electronic states, and HSE06's are on the r²SCAN+rVV10 structures. Optical permittivities and Born charges are by perturbation theory, on k-points that our DFT code refines. The ions' harmonic response, the stiffness and the Berry phases are by finite differences on the k-point (¼, ¼, ¼).", "definitions": "Permittivities are relative and at fixed strain, stiffnesses are at fixed field, and piezoelectric constants are the proper ones. All are those of one domain, with no part from moving walls, hopping defects or a change of phase. Axis 3 is c, from a cation to the anion that it bonds along c, and the tensors are averaged about it. d33f = e33/C33 and e31f = e31 − e33·C13/C33 are a clamped film's, kt² = e33²/(e33² + ε₀·ε33·C33), and the sound speed is the longitudinal one at open circuit. Stiffnesses are the slopes of the stress in the strained state, and C13 is that of σ3. The effective polar frequency is that at which one vibration with all the Born charges' strength would give the ions' part of the permittivity. The shifts are means along axis 3, for a field or a strain along it, and linearity is tested only there. Coordinations are Hoppe's effective ones.", "known_errors": ["Mean errors of r²SCAN+rVV10 against measurements at room temperature, with marks that were set beforehand: undoped wurtzites' stiffness, 5% on 15 values (mark 10%); undoped wurtzites' piezoelectric constants, 17% on 6 values (mark 20%); undoped wurtzites' static permittivity, 8% on 5 values (mark 15%); AlScN's stiffness, 5% on 14 values (mark 10%) and 8% on 6 changes with doping (mark 50%); AlScN's piezoelectric constants e, 10% on 11 values (mark 20%) and 22% on 2 changes with doping (mark 50%); AlScN's piezoelectric constants d, 13% on 7 values (mark 30%); d33 in wurtzite alloys other than AlScN, 57% on 4 values (mark 30%), which misses; their gain in d33, 37% on 6 changes with doping (mark 50%); AlN alloys' coupling, 36% on 7 values (mark 30%) and 65% on 2 changes with doping (mark 50%), which misses; AlN alloys' sound speed, 6% on 5 values (mark 7%) and 20% on 3 changes with doping (mark 50%); AlN alloys' static permittivity, 19% on 8 values (mark 20%); wurtzites' optical permittivity, 12% on 11 values (mark 10%) and 37% on 5 changes with doping (mark 50%), which misses.", "For AlN and its alloys alone, the sizes were off by these amounts: static permittivity −35 to +15% (9 values); constants e −13 to +24% (14 values); constants d −22 to +28% (9 values); coupling −4 to +94% (7 values); stiffness −16 to +14% (19 values); optical permittivity −6 to −3% (3 values).", "Most alloys' measured values are films' or resonators', and laboratories differ by up to about half, so that error may not all be the method's. Strained films, GaN's piezoelectric constants and hosts other than AlN, GaN and ZnO weren't checked against measurements.", "Against denser k-meshes, in three alloys, the semilocal permittivities, stiffnesses and e33 moved by 0.2% at most, and the shears' e by under 2%.", "In 8 polar cells VASP, along our DFT code's patterns of shifts, differed on average by 12.6% in the ions' part of ε33, 1.2% in e33 and 0.3% in C33.", "In 12 nitride alloys, the standard deviation between two or three quasi-random arrangements was 0 to 8% in e33, 1 to 12% in d33f and 0 to 5% in ε33."], "phases": {"wurtzite": {"static_permittivity_33": {"r²SCAN+rVV10": 10.98, "r²SCAN": 10.96, "PBEsol": 11.69, "LDA": 11.55}, "static_permittivity_11": {"r²SCAN+rVV10": 8.74, "r²SCAN": 8.74, "PBEsol": 9.33, "LDA": 9.17}, "optical_permittivity_33": {"r²SCAN+rVV10": 5.0, "r²SCAN": 4.97, "PBEsol": 5.49, "LDA": 5.41}, "optical_permittivity_11": {"r²SCAN+rVV10": 4.76, "r²SCAN": 4.73, "PBEsol": 5.2, "LDA": 5.14}, "e33_C_per_m2": {"r²SCAN+rVV10": 1.77, "r²SCAN": 1.69, "PBEsol": 1.81, "LDA": 1.94}, "e31_C_per_m2": {"r²SCAN+rVV10": -0.73, "r²SCAN": -0.72, "PBEsol": -0.74, "LDA": -0.76}, "e15_C_per_m2": {"r²SCAN+rVV10": -0.44, "r²SCAN": -0.43, "PBEsol": -0.46, "LDA": -0.48}, "d33f_pm_per_V": {"r²SCAN+rVV10": 6.22, "r²SCAN": 5.9, "PBEsol": 6.89, "LDA": 7.13}, "e31f_C_per_m2": {"r²SCAN+rVV10": -1.5, "r²SCAN": -1.43, "PBEsol": -1.58, "LDA": -1.67}, "thickness_coupling_kt2_percent": {"r²SCAN+rVV10": 10.2, "r²SCAN": 9.3, "PBEsol": 10.7, "LDA": 11.9}, "C33_GPa": {"r²SCAN+rVV10": 285, "r²SCAN": 286, "PBEsol": 262, "LDA": 272}, "C11_GPa": {"r²SCAN+rVV10": 333, "r²SCAN": 333, "PBEsol": 310, "LDA": 324}, "C12_GPa": {"r²SCAN+rVV10": 156, "r²SCAN": 154, "PBEsol": 150, "LDA": 158}, "C13_GPa": {"r²SCAN+rVV10": 124, "r²SCAN": 121, "PBEsol": 121, "LDA": 128}, "C44_GPa": {"r²SCAN+rVV10": 87, "r²SCAN": 88, "PBEsol": 79, "LDA": 82}, "sound_speed_along_c_km_per_s": {"r²SCAN+rVV10": 8.05, "r²SCAN": 8.04, "PBEsol": 7.77, "LDA": 7.86}, "gap_eV": {"r²SCAN+rVV10": 2.62, "r²SCAN": 2.64, "PBEsol": 2.2, "LDA": 2.19, "HSE06": 3.38}, "lattice_constants_A": {"r²SCAN+rVV10": [3.171, 5.13], "r²SCAN": [3.175, 5.141], "PBEsol": [3.179, 5.137], "LDA": [3.154, 5.091]}, "what_explains_them_in_r²SCAN+rVV10": {"c_over_a": 1.618, "mean_u": 0.3811, "least_and_most_buckling_of_a_column_A": [0.42, 0.71], "volume_per_cation_site_A3": 22.34, "density_g_per_cm3": 4.891, "by_element": {"Al": {"coordination": 3.9, "bond_A": 1.887, "bader_charge_e": 2.5, "born_charge_11_33_e": [2.6, 2.71], "shift_against_N_pm_per_MV_per_cm": 0.22, "shift_against_N_pm_per_percent_of_strain": 0.75}, "Mg": {"coordination": 3.9, "bond_A": 2.04, "bader_charge_e": 1.69, "born_charge_11_33_e": [1.84, 1.99], "shift_against_N_pm_per_MV_per_cm": 0.26, "shift_against_N_pm_per_percent_of_strain": 1.21}, "Hf": {"coordination": 3.9, "bond_A": 2.027, "bader_charge_e": 2.31, "born_charge_11_33_e": [3.57, 3.86], "shift_against_N_pm_per_MV_per_cm": 0.37, "shift_against_N_pm_per_percent_of_strain": 2.31}, "N": {"coordination": 3.8, "bond_A": 1.924, "bader_charge_e": -2.33, "born_charge_11_33_e": [-2.63, -2.79]}}, "mean_stress_in_the_plane_GPa": -7.1, "effective_polar_frequency_11_33_per_cm": [628, 540], "ions'_part_of_the_permittivity_33": {"linear": 5.99, "between fields of ±1 MV/cm": 5.98}, "with_the_ions_clamped": {"e33_C_per_m2": -0.57, "C33_GPa": 430}, "ions'_part_of_e33_C_per_m2": {"linear": 2.34, "between strains of ±0.5%": 2.34}}}}, "changes": {"from": "AlN with Mg on 16.7% of the cation sites and Hf on 16.7% of the cation sites, as a (0001) film at 0% biaxial strain", "the wurtzite phase's static permittivity along c": {"r²SCAN+rVV10": -0.96, "r²SCAN": -0.94, "PBEsol": -1.1, "LDA": -1.06, "methods_agree_on_the_sign": "yes"}, "the wurtzite phase's e33, in C/m²": {"r²SCAN+rVV10": -0.6, "r²SCAN": -0.59, "PBEsol": -0.64, "LDA": -0.64, "methods_agree_on_the_sign": "yes"}, "the wurtzite phase's d33 with its plane clamped, in pm/V": {"r²SCAN+rVV10": -4.0, "r²SCAN": -3.85, "PBEsol": -4.84, "LDA": -4.83, "methods_agree_on_the_sign": "yes"}, "the wurtzite phase's thickness coupling kt², in %": {"r²SCAN+rVV10": -8.4, "r²SCAN": -8.1, "PBEsol": -9.6, "LDA": -9.8, "methods_agree_on_the_sign": "yes"}, "the wurtzite phase's C33, in GPa": {"r²SCAN+rVV10": 53, "r²SCAN": 52, "PBEsol": 53, "LDA": 56, "methods_agree_on_the_sign": "yes"}}, "r²SCAN+rVV10_structure_of_the_wurtzite_phase": {"cell_A": [[9.513, 0.0, 0.0], [0.0, 10.985, 0.0], [0.0, 0.0, 10.26]], "fractional_positions": {"Al": "0.9940 0.0089 0.9966; 0.1671 0.2420 0.0001; 0.0027 0.1610 0.2482; 0.9943 0.0066 0.5014; 0.1607 0.2489 0.5029; 0.9992 0.1684 0.7485; 0.1662 0.4098 0.7473; 0.9959 0.6734 0.2602; 0.1616 0.9298 0.2516; 0.9960 0.4973 0.5153; 0.9890 0.6673 0.7474; 0.1648 0.9297 0.7509; 0.3290 0.1660 0.2557; 0.5037 0.4052 0.2529; 0.5066 0.2448 0.5027; 0.3365 0.4935 0.0038; 0.5051 0.7532 0.9903; 0.5041 0.9274 0.2562; 0.5120 0.7576 0.5086; 0.4995 0.9144 0.7472; 0.8318 0.2404 0.9918; 0.6685 0.1572 0.2557; 0.6698 0.9978 0.5013; 0.8333 0.2440 0.5066; 0.6681 0.1616 0.7418; 0.8274 0.4113 0.7462; 0.6599 0.5004 0.9905; 0.8349 0.9240 0.2545; 0.6726 0.4997 0.5124; 0.8313 0.7560 0.5072; 0.6689 0.6683 0.7511; 0.8355 0.9215 0.7505", "Mg": "0.1670 0.4064 0.2513; 0.3394 0.0001 0.0009; 0.3387 0.0066 0.4940; 0.3331 0.1612 0.7394; 0.5029 0.4132 0.7467; 0.3405 0.6673 0.7604; 0.6688 0.9937 0.9949; 0.8238 0.7603 0.9956", "Hf": "0.9972 0.4940 0.9903; 0.1547 0.7622 0.9874; 0.1678 0.7599 0.5128; 0.5026 0.2464 0.9966; 0.3332 0.6708 0.2308; 0.3354 0.4926 0.4976; 0.8353 0.4082 0.2548; 0.6694 0.6695 0.2491", "N": "0.9968 0.0017 0.1869; 0.1633 0.2362 0.1843; 0.9959 0.1687 0.4352; 0.1501 0.4160 0.4488; 0.9987 0.0057 0.6850; 0.1521 0.2534 0.6845; 0.9997 0.1732 0.9364; 0.1780 0.4098 0.9386; 0.9971 0.5134 0.1907; 0.1498 0.7612 0.1944; 0.9935 0.6623 0.4477; 0.1496 0.9235 0.4336; 0.9966 0.4988 0.7024; 0.1530 0.7565 0.7117; 0.9892 0.6630 0.9289; 0.1557 0.9339 0.9343; 0.3339 0.9998 0.2095; 0.5042 0.2429 0.2010; 0.3318 0.1889 0.4378; 0.5217 0.4122 0.4368; 0.3323 0.9821 0.6884; 0.5137 0.2428 0.6810; 0.3270 0.1724 0.9404; 0.4975 0.4237 0.9467; 0.3463 0.4906 0.1939; 0.5056 0.7661 0.1805; 0.3456 0.6746 0.4355; 0.5165 0.9103 0.4364; 0.3208 0.4968 0.6885; 0.5128 0.7500 0.6869; 0.3350 0.6621 0.9740; 0.4999 0.9045 0.9282; 0.6696 0.9992 0.1996; 0.8332 0.2372 0.1824; 0.6725 0.1642 0.4397; 0.8345 0.4144 0.4540; 0.6697 0.9974 0.6859; 0.8342 0.2484 0.6892; 0.6759 0.1669 0.9256; 0.8179 0.4070 0.9378; 0.6618 0.4917 0.1825; 0.8419 0.7586 0.2013; 0.6716 0.6640 0.4481; 0.8363 0.9171 0.4422; 0.6792 0.5071 0.6910; 0.8325 0.7536 0.6904; 0.6577 0.6596 0.9392; 0.8482 0.9250 0.9291"}}, "run_times": ["one phase's search with PET-MAD, and its r²SCAN+rVV10 relaxations in our DFT code, 2 runs (96 atoms): 214 to 272 s each on 8 vCPUs (AMD EPYC).", "one phase's r²SCAN+rVV10 relaxations in our DFT code as a clamped film, with starts and steps from PET-MAD (96 atoms): 308 s on 8 vCPUs (Intel Xeon).", "r²SCAN+rVV10 relaxations and responses to fields and strains, for 1 phase, in our DFT code (96 atoms): 1,284 s on 16 vCPUs (Intel Xeon).", "the phases relaxed again in r²SCAN, in our DFT code, with steps from PET-MAD (96 atoms): 121 s on 8 vCPUs (Intel Xeon).", "r²SCAN relaxations and responses to fields and strains, for 1 phase, in our DFT code (96 atoms): 551 s on 16 vCPUs (Intel Xeon).", "the phases relaxed again in PBEsol, in our DFT code, with steps from PET-MAD (96 atoms): 121 s on 8 vCPUs (Intel Xeon).", "PBEsol relaxations and responses to fields and strains, for 1 phase, in our DFT code (96 atoms): 543 s on 16 vCPUs (Intel Xeon).", "the phases relaxed again in LDA, in our DFT code, with steps from PET-MAD (96 atoms): 177 s on 8 vCPUs (Intel Xeon).", "LDA relaxations and responses to fields and strains, for 1 phase, in our DFT code (96 atoms): 235 s on 16 vCPUs (AMD EPYC).", "HSE06 single points in our DFT code, with a search for lower electronic states (96 atoms): 311 s on 16 vCPUs (Intel Xeon)."]}